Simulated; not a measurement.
{"film": "amorphous Ge₂As₃Se₅", "guest": "In", "charge": "+1", "method": "Plane-wave PAW DFT in our DFT code, at Γ, in fixed periodic cells with one added atom of the guest. Many starts were proposed by a learned potential, and r²SCAN found every structure here, with a cutoff of 330 eV, coarse grids and a held total spin. Energies are single points at those structures, with a free spin and the program's search for lower electronic states, in r²SCAN, r²SCAN+rVV10 and PBEsol at 570 eV, and in HSE06 and DD-PBE0 at 510 eV. (The cutoffs are smooth, and the program's warnings quote their upper ends, 10% higher.) Another method may prefer another site, spin or path than r²SCAN's. DD-PBE0 is PBE0 with 1/ε∞ of exact exchange, here 0.14. A full shell with a wide gap was tested for a magnetic state only in r²SCAN. There is no spin–orbit coupling, and no thermal or zero-point term. A cell's highest filled and lowest empty Kohn–Sham levels are given where they lie at the guest, shifted for its images, which can put them outside the gap.", "cells": "The film is modelled by 6 periodic cells, with no surface, which were chosen from 10 for a low energy and a wide gap. First a learned NEP potential quenched them from the melt at a median rate of about 0.5 K/ps under 0.3 GPa, and the learned PET-MAD-S 1.6 annealed those. r²SCAN, in an earlier build of our DFT code, then aged each by keeping whichever of over 100 local disturbances lowered it, and r²SCAN+rVV10 relaxed it to zero stress. This record uses 2 of them.", "check_against_measurements": "This film and charge haven't been checked. In the method's main check, which it missed, singly charged ions' barriers in SiO₂ and As₂Se₃ were about a quarter too low. Six looser comparisons were from 56% too low to 31% too high, and four disputed or doubtful measurements were missed by factors of 2 to 9.", "known_errors": "Cells' barriers scatter by a median 21% of their mean. A missed chain leaves a barrier too high, and a missed site too low. Searched twice as hard from another seed, 11 barriers under 2.8 eV moved by a mean of 7% (37% at worst). Higher ones are usually too high: 11 moved by a mean of 12% (39% at worst), mostly downwards. The RPA, at r²SCAN's structures, differed from 113 full shells' barriers by a mean of 4%, and VASP's r²SCAN from 14 barriers by 1%. In cells four times as large, 9 barriers at charge +1 moved by a mean of 1.4%, and 3 other saddles weren't found again. Real films have rarer and deeper traps, and other defects, than a few small cells do.", "film_alone": {"atoms_in_a_cell": {"As": 30, "Ge": 20, "Se": 50}, "density_g_per_cm3": 4.48, "r²SCAN_permittivity_at_Γ_as_a_median_of_three_cells": {"static": 9.21, "optical": 6.99}, "gap_at_Γ_eV": {"r²SCAN": 1.32, "r²SCAN+rVV10": 1.31, "PBEsol": 1.06, "HSE06": 1.78, "DD-PBE0": 1.85}, "flaws_summed_over_these_cells": {"As with 4 bonds": 1, "Ge with 3 bonds": 2, "Ge with 2 bonds": 2, "Se with 3 bonds": 3, "Se with 1 bonds": 2}}, "definitions": "A cell's barrier is the highest top on the lowest chain of hops found that takes the guest from its lowest site to a site at least 10 Å away, and counts from the lowest site. The search, in r²SCAN, pulled the guest from the low sites in many directions, ran elastic bands between some of them, converged the saddles that mattered, and relaxed to both sides of each. The other methods were run only at the first site and r²SCAN's one or two highest tops, so they can miss their own highest. It's that atom's own barrier, with no field and no other defect. The charge is the whole cell's, and the barrier has no correction for its images. The film's strain energy is that of its atoms as they stand, with the guest taken away, over the untouched film. Its lasting change compares the last site with the first, each emptied and relaxed. Two of the film's atoms count as bonded up to 0.33 Å over their covalent radii's sum, unless both are Si, Ge, B or P and they share two or more N, O or C neighbours. A bond is listed as broken or made only if their distance also changes by over 0.5 Å, and a metal's contacts with metals, Si or Ge aren't listed.", "this_charge's_mean_energy_over_the_stablest_at_mid-gap_eV": {"r²SCAN": 0.0, "HSE06": 0.0}, "methods_spread_percent_of_r²SCAN's": 35, "methods_agree_on_the_cells'_order": true, "by_cell": {"cell 1": {"search": "9 paths that a learned potential proposed, 108 pulls (18 of them drawing together atoms of the film that had lost a bond) and 8 bands met 82 sites and 17 converged saddles, in 8,915 force calls, of which the last 3,840 gained little or nothing.", "r²SCAN": {"lowest_site": {"film's_bonds_changed": {"broken": {"As–Se": 1, "As–As": 1, "Ge–Se": 2}, "made": {"As–Ge": 1, "As–Se": 1, "Ge–Se": 2}}, "neighbours_Å": "Se 2.59, Ge 2.64, Se 2.70, Se 2.74, Se 3.03", "guest's_Bader_charge_e": 1.03, "cell's_moment_μB": 0, "film's_strain_energy_eV": 2.26, "atoms_within_3.6_Å_of_the_guest_xyz": "Se 1.07 2.33 -0.39; Ge 1.29 -2.03 1.10; Se -1.82 0.92 1.77; Se -2.02 -0.03 -1.86; Se 1.37 -1.21 -2.42; Ge -3.41 0.49 0.11"}, "highest_top": {"distance_from_the_lowest_site_Å": 3.6, "film's_bonds_changed_since_then": {"broken": {"As–Ge": 1, "As–Se": 2, "Ge–Se": 2}, "made": {"As–Se": 1, "As–As": 1, "Ge–Se": 2}}, "neighbours_Å": "Se 2.71, As 2.87, Se 2.99", "guest's_Bader_charge_e": 0.81, "cell's_moment_μB": 0, "film's_strain_energy_eV": 1.56, "atoms_within_3.6_Å_of_the_guest_xyz": "Se 1.10 -0.50 2.43; As 1.33 -1.25 -2.21; Se 1.35 2.67 0.03; Se -1.69 -2.68 0.70; As -1.47 0.05 -2.96; As 2.71 1.56 -1.64"}, "hops": [{"top_eV": 1.32, "neighbours_at_the_top_Å": "Se 2.56, Se 2.59, Se 2.70, Se 2.88, As 3.01", "next_site_eV": 0.4, "neighbours_there_Å": "Se 2.58, Se 2.62, As 2.65, Se 2.77", "guest_moves_Å": 2.3, "film's_largest_move_Å": 1.2, "lesser_sites_passed": 1}, {"top_eV": 1.63, "neighbours_at_the_top_Å": "Se 2.71, As 2.87, Se 2.99", "next_site_eV": 0.16, "neighbours_there_Å": "Se 3.01, Se 3.05", "guest_moves_Å": 3.4, "film's_largest_move_Å": 1.8, "lesser_sites_passed": 1}, {"top_eV": 1.26, "neighbours_at_the_top_Å": "Se 2.95, Se 2.97, Se 3.11, Se 3.18", "next_site_eV": 0.41, "neighbours_there_Å": "Se 3.01, Se 3.05", "guest_moves_Å": 6.0, "film's_largest_move_Å": 0.4, "lesser_sites_passed": 1}, {"top_eV": 1.27, "neighbours_at_the_top_Å": "Se 2.84, Se 2.95, As 2.98", "next_site_eV": 0.43, "neighbours_there_Å": "Se 3.12, Se 3.13", "guest_moves_Å": 11.3, "film's_largest_move_Å": 1.0, "lesser_sites_passed": 2}, {"top_eV": 1.32, "neighbours_at_the_top_Å": "As 2.73, Se 2.75, Se 2.95, Se 3.01", "next_site_eV": 0.08, "neighbours_there_Å": "Se 2.56, As 2.67, Se 2.68, Se 2.69", "guest_moves_Å": 7.0, "film's_largest_move_Å": 1.9, "lesser_sites_passed": 3}, {"top_eV": 1.29, "neighbours_at_the_top_Å": "As 2.54, Se 2.62, Se 2.67, Se 2.94, Se 3.07", "next_site_eV": 0.9, "neighbours_there_Å": "As 2.62, Se 2.63, Se 2.65, Se 2.81", "guest_moves_Å": 2.6, "film's_largest_move_Å": 1.2, "lesser_sites_passed": 1}], "film's_bonds_changed_at_the_end": {"broken": {"As–Se": 3, "As–Ge": 1, "Ge–Se": 2}, "made": {"As–Se": 2, "As–As": 1, "Ge–Se": 2}}, "lasting_change_in_the_film_eV": -0.36}}, "cell 2": {"search": "3 paths that a learned potential proposed, 232 pulls (35 of them drawing together atoms of the film that had lost a bond) and 11 bands met 89 sites and 21 converged saddles, in 12,145 force calls, of which the last 3,768 gained little or nothing.", "r²SCAN": {"lowest_site": {"film's_bonds_changed": {"broken": {"As–Se": 1, "Ge–Se": 1}, "made": {"As–Se": 1}}, "neighbours_Å": "Se 2.54, Ge 2.64, Se 2.66, Se 2.74", "guest's_Bader_charge_e": 0.98, "cell's_moment_μB": 0, "film's_strain_energy_eV": 2.04, "atoms_within_3.6_Å_of_the_guest_xyz": "Se 0.17 2.54 0.13; Ge 2.41 -0.95 -0.50; Se -0.22 -1.98 1.75; Se -2.20 -0.70 -1.47; Se 0.68 0.04 -3.51; As 1.33 2.46 2.26"}, "highest_top": {"distance_from_the_lowest_site_Å": 5.2, "film's_bonds_changed_since_then": {"broken": {"Ge–Se": 1}, "made": {"Ge–Se": 1}}, "neighbours_Å": "Se 2.75, Se 2.77, As 2.87, Se 3.03", "guest's_Bader_charge_e": 0.87, "cell's_moment_μB": 0.0, "guest's_Hirshfeld_moment_μB": 0.15, "film's_strain_energy_eV": 1.29, "atoms_within_3.6_Å_of_the_guest_xyz": "Se -0.32 2.32 1.43; Se -2.35 -1.29 0.71; As 0.14 -2.15 -1.90; Se 0.04 1.86 -2.39; Se 3.00 1.45 -0.19; Ge -0.32 3.48 -0.61"}, "hops": [{"top_eV": 0.93, "neighbours_at_the_top_Å": "Se 2.66, Ge 2.68, Se 2.71, Se 2.80, Se 2.94, Se 3.12", "next_site_eV": 0.45, "neighbours_there_Å": "Ge 2.59, Se 2.61, Se 2.64, Se 2.79", "guest_moves_Å": 1.6, "film's_largest_move_Å": 2.0, "lesser_sites_passed": 2}, {"top_eV": 0.89, "neighbours_at_the_top_Å": "Se 2.50, Ge 2.52, Se 2.68, Se 3.05", "next_site_eV": 0.01, "neighbours_there_Å": "Se 2.57, Se 2.57, Ge 2.59, Se 2.68", "guest_moves_Å": 2.0, "film's_largest_move_Å": 1.3}, {"neighbours_at_the_top_Å": "Se 2.75, Se 2.77, As 2.87, Se 3.03", "next_site_eV": 0.17, "neighbours_there_Å": "Se 3.00, As 3.10, Se 3.17", "guest_moves_Å": 3.1, "film's_largest_move_Å": 1.7, "lesser_sites_passed": 1}, {"top_eV": 0.77, "neighbours_at_the_top_Å": "Se 2.94, Se 3.03, Se 3.06", "next_site_eV": 0.14, "neighbours_there_Å": "Se 3.07, Se 3.15", "guest_moves_Å": 5.0, "film's_largest_move_Å": 0.3, "lesser_sites_passed": 1}], "film's_bonds_changed_at_the_end": {"made": {"Ge–Se": 1}}, "lasting_change_in_the_film_eV": 0.0}}}, "doubts": ["Some of these results are doubtful; see the notes after them."], "notes_on_the_results": {"doubts": ["At the lowest site in cell 1, the guest binds to or undoes a flaw of the cell's own (As with 4 bonds, Ge with 2 bonds, Se with 1 bonds), which may hold some of the charge, and may be rarer in a real film.", "In cell 1 the guest leaves the film damaged, so a lower way probably exists, which may be a collective one.", "At the highest top in cell 2, the state in r²SCAN, r²SCAN+rVV10, HSE06 and DD-PBE0 has opposite spins on different atoms, but the structure was found without spin.", "At the lowest site in cell 2, the guest binds to or undoes a flaw of the cell's own (Se with 1 bonds, Se with 3 bonds), which may hold some of the charge, and may be rarer in a real film.", "In cell 2 the guest leaves the film damaged, so a lower way probably exists, which may be a collective one."]}, "run_times": ["further relaxations at one charge, in r²SCAN at the searches' cutoff, in our DFT code, 2 runs (101 atoms): 146 to 185 s each on one H100.", "a stretch of the search for hops, in r²SCAN at the searches' cutoff, in our DFT code, 4 runs (101 atoms): 411 to 747 s each on one H100.", "searches for saddles and their ends with a learned potential, and not DFT, 4 runs (101 atoms): 115 to 231 s each on one shared H100.", "saddles from proposed paths, in r²SCAN at the searches' cutoff, in our DFT code, 2 runs (101 atoms): 129 to 201 s each on one H100.", "bands that could complete a lower chain, in r²SCAN at the searches' cutoff, in our DFT code (101 atoms): 60 s on one H100.", "single points in r²SCAN, with the search for lower states, in our DFT code, 8 runs (100 to 101 atoms): 260 to 2,088 s each on 8 vCPUs (AMD EPYC 9755).", "single points in r²SCAN, then r²SCAN+rVV10, then PBEsol, with the search for lower states, in our DFT code, 5 runs (101 atoms): 495 to 2,062 s each on 8 vCPUs (AMD EPYC 9755).", "single points in HSE06, then DD-PBE0, with the search for lower states, in our DFT code, 5 runs (101 atoms): 47 to 112 s each on one H100.", "relaxations of the film with the guest taken out, in r²SCAN at the searches' cutoff, in our DFT code, 2 runs (100 atoms): 954 to 1,060 s each on 4 vCPUs (AMD EPYC 9755)."]}